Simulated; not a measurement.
{"formula": "Cu2Ag2AuZn2", "space_group": "C2/m", "property": "electric field gradients and quadrupole couplings", "method": {"name": "r²SCAN", "program": "dft", "known_error": "These runs use's own PAW data, which differ from the ground state's."}, "notes": ["The gradients are for atoms at rest. Vzz is the tensor's principal value of largest size. A coupling is the size of eQVzz/h, for the isotope's tabulated quadrupole moment Q (Stone, IAEA, INDC(NDS)-0833, 2021).", "Spin–orbit coupling is left out, which can move the gradients at and beside Au. In our tests it moved some heavy elements' by next to nothing, and Bi's in Bi₂Se₃ by over half."], "caution": "Some of these results are doubtful; see the notes after them.", "structure": {"cell": {"a": 8.464, "b": 3.94, "c": 6.28, "beta": 101.29}, "sites": [["Cu", "4i", 0.1425, 0, 0.437], ["Ag", "4i", 0.4168, 0, 0.2864], ["Au", "2a", 0, 0, 0], ["Zn", "4i", 0.2932, 0, 0.8303]], "relaxed_in": "r²SCAN", "starting_structure": "a calculated one from the Alexandria database"}, "values": {"sites": {"Cu": {"Vzz_1e21_V_per_m2": -0.36, "asymmetry": 0.59, "isotope": "63Cu", "quadrupole_coupling_size_MHz": 1.92, "highest_NQR_line_MHz": 1.02}, "Ag": {"Vzz_1e21_V_per_m2": 3.16, "asymmetry": 0.25}, "Au": {"Vzz_1e21_V_per_m2": 8.45, "asymmetry": 0.84, "Vzz_axis": "at 53° to its shortest bond (to Zn)", "isotope": "197Au", "quadrupole_coupling_size_MHz": 112, "highest_NQR_line_MHz": 62.2}, "Zn": {"Vzz_1e21_V_per_m2": 1.94, "asymmetry": 0.44, "isotope": "67Zn", "quadrupole_coupling_size_MHz": 5.72, "highest_NQR_line_MHz": 1.66}}}, "ground_state": {"method": "r²SCAN", "program": "dft", "energy_above_hull_meV_per_atom": 62, "magnetic_order": "none"}, "notes_on_the_results": {"notes": ["By Löwdin's projections in the DFT code, Au's d orbitals hold 9.78 electrons, and dxy + dx²−y² − (dxz + dyz)/2 − dz² is 0.00, with z along the axis of Vzz. These counts move charge from anions to cations, so they compare only between sites with like neighbours, and to about 0.03 electron. A positive imbalance makes Vzz more positive, but uneven p orbitals, which aren't counted, often outweigh it.", "The gradient at Au is less sure than the known error says. Those of linear gold(I) were 11 to 38% too small, and those of square-planar gold(III) up to 1.9 mm/s off, most of all where the measured one is near zero.", "At Cu, Ag and Zn, a coarser mesh of k-points may change the gradient by up to a quarter, or by 0.04 × 10²¹ V/m² where it is small.", "Where the asymmetry is near 1, Vzz's sign and axis say little."]}, "run_times": {"this_property": ["r²SCAN single point with electric field gradients (7 atoms, 4,032 k-points): 34 s on 16 vCPUs (Intel Xeon).", "r²SCAN single point with electric field gradients on a coarser k-mesh as a check (7 atoms, 1,920 k-points): 1.7 min on 4 vCPUs (Intel Xeon).", "r²SCAN single point (7 atoms, 972 k-points): 19 s on 16 vCPUs (AMD EPYC).", "Together these used 21 vCPU-minutes."]}}